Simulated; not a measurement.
{"formula": "Sc3Mg3PdGe2", "space_group": "P-62m", "property": "electric field gradients and quadrupole couplings", "method": {"name": "r²SCAN", "program": "our DFT code", "known_error": "In our tests on 74 crystals, 83 quadrupole couplings of various elements lay typically 10% from the measured ones, and within 25% four times in five, though small ones can be far off."}, "notes": ["The gradients are for atoms at rest. Vzz is the tensor's principal value of largest size. A coupling is the size of eQVzz/h, for the isotope's tabulated quadrupole moment Q (Stone, IAEA, INDC(NDS)-0833, 2021).", "The gradient at Pd is what is left of large parts that cancel. In our repeats of gradients over 0.3 × 10²¹ V/m² that passed our other checks, our DFT code's and VASP's sizes differed by over a quarter at 3 of 36 sites of Pd and 12 of 55 of Pt."], "caution": "Some of these results are doubtful; see the notes after them.", "values": {"sites": {"Sc": {"Vzz_1e21_V_per_m2": -0.75, "asymmetry": 0.69, "Vzz_axis": "at right angles to c", "isotope": "45Sc", "quadrupole_coupling_size_MHz": 3.99, "highest_NQR_line_MHz": 0.812}, "Mg": {"Vzz_1e21_V_per_m2": 0.95, "asymmetry": 0.56, "isotope": "25Mg", "quadrupole_coupling_size_MHz": 4.57, "highest_NQR_line_MHz": 1.3}, "Pd": {"Vzz_1e21_V_per_m2": 6.33, "asymmetry": 0.0, "isotope": "105Pd", "quadrupole_coupling_size_MHz": 101, "highest_NQR_line_MHz": 30.3}, "Ge": {"Vzz_1e21_V_per_m2": -2.57, "asymmetry": 0.0, "isotope": "73Ge", "quadrupole_coupling_size_MHz": 12.2, "highest_NQR_line_MHz": 2.03}}}, "structure": {"cell": {"a": 7.03, "c": 4.04}, "sites": [["Sc", "3f", 0.4184, 0, 0], ["Mg", "3g", 0.7541, 0, 0.5], ["Pd", "1a", 0, 0, 0], ["Ge", "2d", "1/3", "2/3", 0.5]], "relaxed_in": "r²SCAN", "starting_structure": "a guess, made by putting other elements into another crystal's structure, and relaxing or resizing it with learned potentials"}, "ground_state": {"method": "r²SCAN", "program": "our DFT code", "energy_above_hull_meV_per_atom": 0, "magnetic_order": "none"}, "notes_on_the_results": {"notes": ["At Mg, Pd and Ge, a coarser mesh of k-points may change the gradient by up to a quarter, or by 0.04 × 10²¹ V/m² where it is small."]}, "run_times": {"this_property": ["Our DFT code, r²SCAN single point with electric field gradients (9 atoms, 2,880 k-points): 18 s on 16 vCPUs (AMD EPYC).", "Our DFT code, r²SCAN single point with electric field gradients (9 atoms, 1,296 k-points): 32 s on 4 vCPUs (AMD EPYC).", "Together these used 6.9 vCPU-minutes."]}}